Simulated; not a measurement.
{"formula": "Pb3Zn3WO6(PO4)2", "space_group": "P321", "property": "dielectric response", "method": {"name": "r²SCAN perturbation theory, at 0 K", "program": "dft", "known_error": "In our tests of r²SCAN on salts of Pb or Bi, without spin–orbit coupling, the static permittivity was typically 17% from the measured one and up to 68% (12 crystals), and no electronic permittivity under 10 was compared with a measurement."}, "notes": ["The indices and the reflectance, at normal incidence, hold well below the gap and above the vibrations, and the polarisability is by Clausius and Mossotti's relation. A single permittivity is a mean over directions, and the single index and the reflectance follow from the mean electronic permittivity. The principal indices are listed lowest first, and the birefringence is their spread.", "Tensors have x along a and y in the plane of a and b, and a Born tensor is that of the atom at its site's listed position, with a row for each direction of the field. An element's sites are numbered in the structure's order.", "The listed frequencies are harmonic, at Γ and transverse, with each degenerate set given once. Stability away from Γ wasn't calculated.", "The static permittivity is for a cell that keeps its shape, so it leaves out any part from a piezoelectric strain.", "The remaining notes are on the crystal's structure and ground state.", "In a wide-gap oxide of Ti, V, Nb, Ta, Mo or W, the gap in r²SCAN is typically 0 to 15% below the measured edge of absorption, by our tests.", "With spin–orbit coupling a gap in r²SCAN is usually too narrow, so it needn't be nearer the real one than the gap without."], "structure": {"cell": {"a": 8.413, "c": 5.159}, "sites": [["Pb", "3e", 0.4042, 0, 0], ["Zn", "3f", 0.7481, 0, 0.5], ["W", "1a", 0, 0, 0], ["P", "2d", "1/3", "2/3", 0.5523], ["O", "2d", "1/3", "2/3", 0.2574], ["O", "6g", 0.0901, 0.2145, 0.2143], ["O", "6g", 0.1963, 0.7207, 0.6683]], "relaxed_in": "r²SCAN", "starting_structure": "a measured one from the Crystallography Open Database"}, "values": {"static_permittivity": 21.7, "electronic_permittivity": 4.02, "ionic_permittivity": 17.7, "refractive_index": 2.01, "principal_refractive_indices": [1.98, 2.019, 2.019], "birefringence": 0.039, "reflectance_below_the_gap": 0.112, "electronic_polarisability_Å3_per_formula_unit": 37.9, "static_permittivity_tensor": [[23.6, 0, 0], [0, 23.6, 0], [0, 0, 17.8]], "electronic_permittivity_tensor": [[4.08, 0, 0], [0, 4.08, 0], [0, 0, 3.92]], "born_charges_e": [{"site": "Pb", "mean": 3.19, "tensor": [[3.9, 0, 0], [0, 3.12, 0.35], [0, 0.27, 2.55]]}, {"site": "Zn", "mean": 2.36, "tensor": [[2.39, 0, 0], [0, 1.96, -0.24], [0, 0.11, 2.75]]}, {"site": "W", "mean": 7.1, "tensor": [[7.38, 0, 0], [0, 7.38, 0], [0, 0, 6.54]]}, {"site": "P", "mean": 3.63, "tensor": [[3.38, -0.06, 0], [0.06, 3.38, 0], [0, 0, 4.13]]}, {"site": "O1", "mean": -1.99, "tensor": [[-1.59, 0.19, 0], [-0.19, -1.59, 0], [0, 0, -2.79]]}, {"site": "O2", "mean": -2.41, "tensor": [[-1.67, 0.55, -0.35], [0.44, -3.2, -0.86], [-0.44, -0.79, -2.37]]}, {"site": "O3", "mean": -2.1, "tensor": [[-2.62, 0.44, 0.24], [0.28, -1.86, -0.06], [0.26, -0.2, -1.82]]}], "infrared_active_frequencies_cm-1": [33, 54, 57, 71, 78, 80, 100, 118, 120, 136, 153, 154, 193, 205, 209, 242, 272, 282, 289, 418, 431, 443, 461, 498, 536, 557, 566, 596, 615, 672, 947, 977, 999, 1054], "permittivity_that_each_adds": [0.59, 2.19, 0.26, 0.01, 0.03, 5.7, 0.29, 0.05, 0.0, 3.42, 1.56, 0.1, 0.17, 0.13, 0.02, 0.84, 0.04, 0.14, 0.12, 0.21, 0.0, 0.01, 0.12, 0.59, 0.07, 0.44, 0.05, 0.0, 0.11, 0.11, 0.0, 0.11, 0.07, 0.11], "other_optical_frequencies_cm-1": [82, 116, 159, 192, 270, 547, 598, 808, 947, 1067], "highest_polar_longitudinal_frequency_cm-1": 1105}, "ground_state": {"method": "r²SCAN", "program": "dft", "energy_above_hull_meV_per_atom": 0, "magnetic_order": "none"}, "notes_on_the_results": {"notes": ["Of the 17.7 that the ions add to the mean permittivity, 5.70 comes from the vibration at 80 cm⁻¹ (kinetic energy 33% Zn, 30% O, 23% Pb and 11% P), 3.42 from that at 136 cm⁻¹ (54% O and 37% Zn) and 2.19 from that at 54 cm⁻¹ (75% O and 14% Pb). The lowest vibration that adds 0.1 or more is at 33 cm⁻¹ (81% Pb), and adds 0.59. The polar vibrations' mean frequency, weighted by what each adds and taken over inverse squares, is 83 cm⁻¹.", "The lowest optical vibration's kinetic energy is 81% Pb, and the highest one's 57% O and 43% P."]}, "run_times": {"this_property": ["r²SCAN DFPT Γ-point phonons, permittivity and Born charges with their ground state (23 atoms, 36 k-points, further k-points of its own for the field's response): 60 s on 16 vCPUs (AMD EPYC)."]}}